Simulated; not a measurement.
{"formula": "Zr2TiNi4Sb4", "space_group": "I-42m", "property": "relaxed structure and formation energy", "method": {"name": "r²SCAN", "program": "dft", "known_error": "On compounds other than oxides and halides in our tests, it missed measured formation enthalpies by 0.06 eV per atom and volumes by 1.6% on average. Its competing phases and elements may have used one too. Put on one zero, their energies agreed within 0.13 meV per atom in nine of ten, but about one magnetic run in fifty ended in another state."}, "notes": ["A learned potential took the relaxation's first steps, and DFT finished it. No distortion of lower symmetry was looked for, except any that an order of spins or orbitals brings, so the crystal may be unstable against one.", "The values with spin–orbit coupling rest on a further run, with no atom moved. All the others leave it out.", "The hull is built from a list of measured and predicted phases of these elements, in the same method. Most of those were relaxed by a learned potential and then loosely by DFT, which in a few left the potential's cell as it was.", "In our tests the cohesive energies of 22 transition metals missed by 0.4 eV per atom on average, and a compound carries its elements' errors in proportion.", "A label such as Sb1 counts that element's sites, in the structure's order.", "Our list of phases has no other structure of this formula, so none was compared."], "caution": "Some of these results are doubtful; see the notes after them.", "structure": {"cell": {"a": 6.006, "c": 11.909}, "sites": [["Zr", "4d", 0, 0.5, 0.25], ["Ti", "2a", 0, 0, 0], ["Ni", "8i", 0.234, 0.234, 0.1254], ["Sb", "4c", 0, 0.5, 0], ["Sb", "4e", 0, 0, 0.2633]], "relaxed_in": "r²SCAN", "before_relaxation": {"source": "a calculated one from the Open Quantum Materials Database", "space_group": "I-42m", "cell": {"a": 6.039, "c": 12.009}, "sites": [["Zr", "4d", 0, 0.5, 0.25], ["Ti", "2a", 0, 0, 0], ["Ni", "8i", 0.2337, 0.2337, 0.1246], ["Sb", "4c", 0, 0.5, 0], ["Sb", "4e", 0, 0, 0.2639]]}}, "values": {"formation_energy_eV_per_atom": -0.684, "energy_above_hull_meV_per_atom": 13, "cohesive_energy_eV_per_atom": 4.76, "band_gap_eV": 0.65, "gap_is_direct": false, "least_direct_gap_eV": 0.99, "density_g_per_cm3": 7.36, "volume_Å3_per_atom": 19.53, "magnetic_order": "none", "formation_energy_with_spin_orbit_eV_per_atom": -0.682, "band_gap_with_spin_orbit_eV": 0.63, "least_direct_gap_with_spin_orbit_eV": 0.97, "dimensions_of_bonding": 3, "is_polar": false, "nearest_neighbours_Å": {"Ti–Ni": 2.49, "Ni–Sb": 2.58, "Zr–Ni": 2.59}, "neighbours": {"Zr": "4 Ni at 2.59 Å and 6 Sb (2 at 2.98 and 4 at 3.01 Å)", "Ti": "4 Ni at 2.49 Å and 6 Sb (4 at 3.00 and 2 at 3.14 Å)", "Ni": "1 Ti at 2.49 Å, 4 Sb (1 at 2.58, 2 at 2.60 and 1 at 2.62 Å) and 2 Zr at 2.59 Å", "Sb1": "4 Ni at 2.60 Å, 2 Zr at 2.98 Å and 2 Ti at 3.00 Å", "Sb2": "4 Ni (2 at 2.58 and 2 at 2.62 Å), 4 Zr at 3.01 Å and 1 Ti at 3.14 Å"}, "shortest_distances_of_other_pairs_Å": {"Ni–Ni": 3.98}, "lowest_mixture_of_other_formulas": [{"formula": "Zr3Ni4Sb4", "space_group": "I-42m", "share_of_atoms": 0.667, "formation_energy_eV_per_atom": -0.731, "structure_is_from": "OQMD"}, {"formula": "Ti3Ni4Sb4", "space_group": "I-42m", "share_of_atoms": 0.333, "formation_energy_eV_per_atom": -0.629, "structure_is_from": "OQMD"}], "energy_above_that_mixture_meV_per_atom": 13}, "notes_on_the_results": {"notes": ["With a gap as narrow as this crystal's, r²SCAN can put the wrong valley lowest, as it does in Ge.", "The formation energy is relative to ω-Zr (lower in r²SCAN than its usual form), ω-Ti (lower in r²SCAN than its usual form), ferromagnetic fcc Ni and rhombohedral Sb.", "No moments survive from a start with parallel spins.", "The band gap is indirect, from the zone-boundary point k = (0.5, 0.5, 0) to a point near k = (0.06, 0, 1). The least direct gap lies at Γ. Here k is in the reciprocal axes of the conventional cell.", "Without spin–orbit coupling, a narrow gap in r²SCAN of a compound of Sb, Te, Hg or Tl can be too wide as well as too narrow."]}, "run_times": {"relaxation_and_ground_state": ["The learned potential PET-OMat, first guess at the structure, which DFT may not use (11 atoms): 15 s on 4 vCPUs (AMD EPYC).", "r²SCAN single point, 4 runs (11 atoms): from 12 s (75 k-points) to 24 s (200 k-points) on 4 vCPUs (AMD EPYC), summing to 81 s.", "r²SCAN relaxation (11 atoms, 5×5×5 k-mesh, 4 steps): 28 s on 4 vCPUs (AMD EPYC).", "r²SCAN single point with band energies, 3 runs (11 atoms, 5×5×5 k-mesh): from 21 s (bands at 11 k-points) to 38 s (bands at 71 k-points) on 4 vCPUs (AMD EPYC), summing to 81 s.", "r²SCAN+SOC single point with band energies (11 atoms, 75 k-points, bands at 11 k-points): 16 s on 16 vCPUs (AMD EPYC).", "Together these used 18 vCPU-minutes."]}}